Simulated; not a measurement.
{"formula": "CdGeAs2", "space_group": "I-42d", "property": "relaxed structure and ground state", "method": {"name": "optB88-vdW", "program": "VASP 6.6.1", "in_general": "The crystal is relaxed with density functional theory in VASP, a plane-wave PAW code, using optB88-vdW, a nonlocal van der Waals functional, with spin. DFT starts from a learned potential's guess (PET-MAD or PET-OMat) where that lies near the starting structure, and from the starting structure too where the guess goes far. A few collinear magnetic orders are tried wherever a moment survives, and the relaxation keeps the starting symmetry unless such an order lowers it. All this is at 0 K, for perfectly ordered crystals, without zero-point energy, spin–orbit coupling or a Hubbard U. VASP gives the energies, forces and stresses, and our own optimiser moves the atoms and the cell, with the stress corrected for the finite cutoff."}, "structure": {"cell": {"a": 6.038, "c": 11.433}, "sites": [["Cd", "4a", 0, 0, 0], ["Ge", "4b", 0, 0, 0.5], ["As", "8d", 0.2759, 0.25, 0.125]], "relaxed_in": "optB88-vdW", "starting_structure": "a calculated one from the Materials Project", "before_relaxation": {"space_group": "I-42d", "cell": {"a": 5.978, "c": 11.329}, "sites": [["Cd", "4a", 0, 0, 0], ["Ge", "4b", 0, 0, 0.5], ["As", "8d", 0.2788, 0.25, 0.125]]}}, "values": {"volume_Å3_per_atom": 26.05, "density_g_per_cm3": 5.34, "formation_energy_eV_per_atom": -0.08, "band_gap_eV": 0.0, "magnetic_order": "none"}, "notes_on_the_results": {"notes": ["Relaxed CdGeAs₂: space group I-42d, 8 atoms in the primitive cell, 26.05 Å³ per atom, 5.34 g/cm³", "Neighbours: Cd has 4 As at 2.66 Å [CdAs₄ tetrahedron, angles 107 to 115°]. Ge has 4 As at 2.48 Å [GeAs₄ tetrahedron]. As has 2 Ge at 2.48 Å and 2 Cd at 2.66 Å.", "Formation energy: −0.080 eV per atom, from hcp Cd (space group P6_3/mmc), Ge (space group Fd-3m) and grey As (space group R-3m).", "Magnetism: no moments survive from a start with parallel spins.", "Band gap (optB88-vdW): none, or under 0.05 eV, as the valence and conduction bands touch or nearly do. They are at most 0.02 eV apart, and the search goes no further. The density of states at the Fermi level, averaged over about 0.1 eV, is under 0.02 per eV per atom."]}, "run_times": {"this_calculation": ["VASP, optB88-vdW single point, 3 runs (8 atoms): from 40 s (3×3×3 k-mesh, spin-polarised, light settings) to 63 s (128 k-points) on 16 vCPUs, summing to 2.7 min.", "The learned potential PET-OMat, finite-difference Hessian to precondition DFT's relaxation (8 atoms): 12 s on 4 vCPUs (AMD EPYC).", "VASP, optB88-vdW relaxation (8 atoms, 75 k-points, 3 steps): 1.9 min on 16 vCPUs (AMD EPYC).", "VASP, optB88-vdW single point with band energies (8 atoms, 5×5×5 k-mesh, bands at 323 k-points): 5.8 min on 16 vCPUs (Intel Xeon).", "Together these used 2.8 vCPU-hours."]}}